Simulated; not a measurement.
{"material": "amorphous Si₁O₁.₄₅N₀.₃₆ on In₂AsP", "family": "amorphous insulators on silicon, germanium and other cubic channels", "design": {"channel": "In2AsP", "host": "Si", "guest": "Si", "share": 0.4, "nitrogen": 0.2}, "what": "one periodic stack of amorphous Si₁O₁.₄₅N₀.₃₆ and In₂AsP(001), with two interfaces", "formula": "In48As20N24O98P20Si61", "method": "A stack is periodic, with two abrupt interfaces on In₂AsP(001), and has no native oxide, interlayer, hydrogen or fixed charge. Both of the channel's faces end in In. The insulator has just enough extra anions to take the electrons of the faces' cut bonds. The channel is an unstrained, ordered cell of eight atoms, and not a random alloy. The insulator was melted and quenched between the faces by the learned potential PET-MAD, with every mass set to 25 u, under restraints that keep the channel whole, its back bonds free of anions, the anions apart and the film unpolarised. Then r²SCAN relaxed it for up to about eight steps at one k-point, with the channel's inner planes held, and lined up the two sides by the potentials at their atoms. The insulator's edges are medians over 6 cells of the glass alone, which PET-MAD quenched and r²SCAN relaxed. They are from PBE0 with 1/ε∞ of exact exchange, in one snapshot of PET-MAD's zero-point and 300 K vibrations. The channel's edges are HSE06's at r²SCAN's lattice, with the valence edge raised as spin–orbit coupling raises r²SCAN's. The code is our DFT code, but for the channel's lattice and spin–orbit shift and the glass's ε∞, which are VASP's.", "check_against_measurements": {"summary": "This method failed its check, against internal photoemission from one group on 12 channels and photoemission from seven groups on silicon. Between channels, a change in the insulator's conduction edge over the channel's valence edge was 0.68 eV off (root mean square), where 0.5 was allowed and predicting no change gives 0.70. A change of insulator was 0.69 eV off for electrons, against 0.64, and 0.87 for holes, against 0.92. Without silica, both were about twice as far off as predicting no change. Against internal photoemission, the conduction edges of insulators other than silica lay 0.5 eV too low on silicon, on average, and 0.5 eV too high on germanium. Barriers for holes were 0.7 eV too high on average, and Al₂O₃'s and HfO₂'s on silicon 0.9 to 2.3 eV too high. Nine of the alloy channels weren't compared, SiGe among them. The channel's gap, which the barrier for electrons subtracts, is unchecked, as are the density, the permittivity and the bonds.", "properties": {}}, "caveats": ["The potential feels no long-range field, and it sets where the ions near the interface end up, and so the interface's dipole. Melting eight pairs again in r²SCAN moved their mean barriers by up to 0.7 eV, and the standard errors leave that out.", "A stack has a gap if r²SCAN gives it over 0.3 eV at its one k-point. The others are averaged in, and the mean is unsound if they are the majority.", "By our own rule, a cell is partly crystallised if its cations' strongest Bragg peak is over half a perfect crystal's. Glassy ones have 0.15 to 0.4 of it, and some lie between.", "The hybrid's gaps of these glasses can miss those of real films by about 2 eV either way. Silica's is 9.9 eV against a measured 8.9 (Afanas'ev and Stesmans, 2000)."], "this_stack": {"electron_barrier_ev": 3.408, "hole_barrier_ev": 3.248, "r2scan_gap_at_one_k_point_ev": 0.925}, "mean_of_all_stacks": {"electron_barrier_ev": null, "hole_barrier_ev": null, "percent_with_a_gap": 40.0}, "partly_crystallised": false, "strongest_bragg_peak_of_the_cations": 0.146, "mean_atom_of_the_channel_faces": {"bonds_to_insulator_anions": 2.312, "bonds_to_insulator_cations": 0.25, "bonds_along_the_face": 0.0, "share_with_under_four_bonds": 0.0}, "largest_force_left_ev_angstrom": 0.089, "quench_ps": 13.8, "structure_from_learned_potential": {"lattice_angstrom": [[12.012, 0.0, 0.0], [0.0, 12.012, 0.0], [0.0, 0.0, 33.393]], "sites_fractional": [["In", 0.0236, 0.0044, 0.4578], ["In", 0.2095, 0.24, 0.4697], ["In", 0.0088, 0.5041, 0.4383], ["In", 0.2787, 0.8341, 0.437], ["In", 0.5137, 0.0223, 0.4461], ["In", 0.7177, 0.2376, 0.4345], ["In", 0.5126, 0.557, 0.4618], ["In", 0.7378, 0.8151, 0.4613], ["P", 0.1423, 0.3705, 0.4078], ["As", 0.3636, 0.1486, 0.4115], ["P", 0.117, 0.8997, 0.3976], ["As", 0.3762, 0.6466, 0.4078], ["P", 0.6102, 0.3988, 0.4066], ["As", 0.8839, 0.1237, 0.4052], ["P", 0.629, 0.8881, 0.4019], ["As", 0.8686, 0.6446, 0.4082], ["In", 0.0091, 0.2525, 0.3611], ["In", 0.2576, 0.019, 0.3588], ["In", 0.0034, 0.7487, 0.3595], ["In", 0.254, 0.5052, 0.3617], ["In", 0.5004, 0.2579, 0.362], ["In", 0.7555, 0.0078, 0.3585], ["In", 0.5114, 0.7535, 0.3595], ["In", 0.7511, 0.5075, 0.3617], ["P", 0.125, 0.125, 0.3147], ["As", 0.375, 0.375, 0.3147], ["P", 0.125, 0.625, 0.3147], ["As", 0.375, 0.875, 0.3147], ["P", 0.625, 0.125, 0.3147], ["As", 0.875, 0.375, 0.3147], ["P", 0.625, 0.625, 0.3147], ["As", 0.875, 0.875, 0.3147], ["In", 0.004, 0.0, 0.2698], ["In", 0.246, 0.25, 0.2698], ["In", 0.004, 0.5, 0.2698], ["In", 0.246, 0.75, 0.2698], ["In", 0.504, 0.0, 0.2698], ["In", 0.746, 0.25, 0.2698], ["In", 0.504, 0.5, 0.2698], ["In", 0.746, 0.75, 0.2698], ["P", 0.125, 0.375, 0.2248], ["As", 0.375, 0.125, 0.2248], ["P", 0.125, 0.875, 0.2248], ["As", 0.375, 0.625, 0.2248], ["P", 0.625, 0.375, 0.2248], ["As", 0.875, 0.125, 0.2248], ["P", 0.625, 0.875, 0.2248], ["As", 0.875, 0.625, 0.2248], ["In", 0.004, 0.25, 0.1799], ["In", 0.246, 0.0, 0.1799], ["In", 0.004, 0.75, 0.1799], ["In", 0.246, 0.5, 0.1799], ["In", 0.504, 0.25, 0.1799], ["In", 0.746, 0.0, 0.1799], ["In", 0.504, 0.75, 0.1799], ["In", 0.746, 0.5, 0.1799], ["P", 0.125, 0.125, 0.1349], ["As", 0.375, 0.375, 0.1349], ["P", 0.125, 0.625, 0.1349], ["As", 0.375, 0.875, 0.1349], ["P", 0.625, 0.125, 0.1349], ["As", 0.875, 0.375, 0.1349], ["P", 0.625, 0.625, 0.1349], ["As", 0.875, 0.875, 0.1349], ["In", 0.0091, 0.9968, 0.0935], ["In", 0.2538, 0.2427, 0.0906], ["In", 0.0001, 0.5036, 0.0894], ["In", 0.2516, 0.7382, 0.091], ["In", 0.496, 0.0105, 0.0917], ["In", 0.7492, 0.2509, 0.0888], ["In", 0.5114, 0.4918, 0.089], ["In", 0.7483, 0.7486, 0.0898], ["P", 0.1395, 0.3823, 0.0477], ["As", 0.387, 0.1372, 0.0402], ["P", 0.1303, 0.8687, 0.0513], ["As", 0.3789, 0.6109, 0.0414], ["P", 0.6264, 0.372, 0.0397], ["As", 0.9057, 0.1409, 0.0518], ["P", 0.6371, 0.9004, 0.0532], ["As", 0.8677, 0.6171, 0.0402], ["In", 0.0618, 0.2462, 0.9984], ["In", 0.2785, 0.971, 0.0088], ["In", 0.9767, 0.7836, 0.0083], ["In", 0.2686, 0.4619, 0.9934], ["In", 0.5565, 0.2149, 0.986], ["In", 0.77, 0.0338, 0.0068], ["In", 0.5207, 0.7596, 0.0176], ["In", 0.7218, 0.5082, 0.9875], ["Si", 0.6877, 0.2382, 0.592], ["O", 0.7136, 0.9928, 0.7552], ["O", 0.6641, 0.1424, 0.5577], ["O", 0.9291, 0.8666, 0.5568], ["N", 0.6556, 0.4565, 0.9237], ["N", 0.3817, 0.9458, 0.561], ["O", 0.9665, 0.7544, 0.8741], ["O", 0.3022, 0.531, 0.6311], ["Si", 0.7238, 0.4346, 0.8772], ["Si", 0.9891, 0.1134, 0.9114], ["Si", 0.4182, 0.5222, 0.606], ["N", 0.8829, 0.8011, 0.798], ["O", 0.4307, 0.9079, 0.9083], ["O", 0.9615, 0.5349, 0.6833], ["N", 0.593, 0.8752, 0.678], ["O", 0.5051, 0.0696, 0.9569], ["O", 0.0406, 0.2198, 0.6106], ["O", 0.0292, 0.9852, 0.905], ["O", 0.2429, 0.5952, 0.8087], ["O", 0.8696, 0.6277, 0.7458], ["O", 0.9489, 0.3066, 0.7794], ["N", 0.4402, 0.4701, 0.8844], ["Si", 0.9843, 0.6121, 0.7221], ["Si", 0.0896, 0.2779, 0.6976], ["O", 0.1625, 0.9101, 0.4897], ["O", 0.8873, 0.9679, 0.6965], ["O", 0.8, 0.116, 0.8235], ["O", 0.0552, 0.7365, 0.5173], ["O", 0.3754, 0.6061, 0.7474], ["O", 0.7078, 0.2905, 0.5023], ["O", 0.494, 0.803, 0.7511], ["Si", 0.3988, 0.8652, 0.5175], ["O", 0.0786, 0.5253, 0.6136], ["O", 0.7236, 0.3064, 0.8627], ["O", 0.2826, 0.2919, 0.523], ["Si", 0.3757, 0.7423, 0.7405], ["O", 0.1395, 0.2966, 0.7421], ["O", 0.4658, 0.3494, 0.9553], ["O", 0.3208, 0.008, 0.691], ["Si", 0.9288, 0.791, 0.5157], ["Si", 0.472, 0.1715, 0.6207], ["O", 0.3381, 0.887, 0.6267], ["Si", 0.5821, 0.0175, 0.6746], ["O", 0.4952, 0.7754, 0.5261], ["O", 0.909, 0.8749, 0.4778], ["Si", 0.9359, 0.7206, 0.9187], ["N", 0.0215, 0.7952, 0.9491], ["Si", 0.4706, 0.9247, 0.6015], ["O", 0.1623, 0.9815, 0.9651], ["Si", 0.6176, 0.7881, 0.5475], ["Si", 0.9372, 0.4601, 0.9166], ["Si", 0.3332, 0.8334, 0.8885], ["Si", 0.0823, 0.311, 0.7858], ["N", 0.4756, 0.6121, 0.8187], ["O", 0.8143, 0.2212, 0.6065], ["Si", 0.8713, 0.2831, 0.74], ["O", 0.6893, 0.6872, 0.6431], ["Si", 0.1147, 0.5548, 0.7965], ["Si", 0.9512, 0.2224, 0.5053], ["N", 0.3941, 0.9183, 0.473], ["N", 0.3184, 0.8787, 0.8416], ["O", 0.1128, 0.4252, 0.8085], ["O", 0.2734, 0.7895, 0.7667], ["O", 0.9548, 0.2714, 0.7014], ["N", 0.2554, 0.3278, 0.8759], ["O", 0.9199, 0.3941, 0.6253], ["Si", 0.1565, 0.8211, 0.5245], ["O", 0.2691, 0.1042, 0.8608], ["Si", 0.4978, 0.9403, 0.949], ["N", 0.1516, 0.16, 0.6763], ["O", 0.3466, 0.7802, 0.6949], ["O", 0.103, 0.8291, 0.817], ["O", 0.0396, 0.7268, 0.7055], ["Si", 0.2597, 0.9509, 0.5887], ["O", 0.5241, 0.5331, 0.6348], ["O", 0.0594, 0.4162, 0.9053], ["O", 0.1128, 0.3838, 0.6694], ["O", 0.5511, 0.6661, 0.6994], ["O", 0.3853, 0.7, 0.8906], ["Si", 0.0934, 0.1098, 0.63], ["O", 0.6764, 0.4956, 0.6884], ["N", 0.9485, 0.3158, 0.5467], ["Si", 0.5946, 0.7842, 0.7183], ["O", 0.3923, 0.2038, 0.6605], ["O", 0.6127, 0.1702, 0.7933], ["O", 0.7194, 0.7796, 0.7352], ["O", 0.626, 0.124, 0.8696], ["O", 0.1329, 0.2169, 0.8151], ["Si", 0.2238, 0.8643, 0.8026], ["N", 0.1487, 0.8776, 0.5724], ["Si", 0.3311, 0.6297, 0.5389], ["Si", 0.0845, 0.7713, 0.6633], ["N", 0.58, 0.8386, 0.5954], ["Si", 0.7857, 0.0421, 0.7159], ["Si", 0.1941, 0.5897, 0.611], ["O", 0.6589, 0.6876, 0.9821], ["O", 0.3431, 0.1992, 0.7284], ["O", 0.6653, 0.3608, 0.5729], ["O", 0.8525, 0.4719, 0.8792], ["Si", 0.1841, 0.2084, 0.8596], ["Si", 0.666, 0.8196, 0.6365], ["O", 0.2146, 0.8363, 0.9107], ["Si", 0.1073, 0.8996, 0.9324], ["N", 0.5081, 0.0355, 0.6296], ["O", 0.1749, 0.6996, 0.6384], ["O", 0.3688, 0.5642, 0.5008], ["O", 0.2891, 0.7656, 0.5239], ["Si", 0.5226, 0.4231, 0.9223], ["O", 0.9125, 0.332, 0.476], ["N", 0.6493, 0.1017, 0.4714], ["Si", 0.6221, 0.3704, 0.5269], ["O", 0.6042, 0.4901, 0.7657], ["Si", 0.016, 0.4595, 0.6487], ["O", 0.8741, 0.3681, 0.9479], ["N", 0.9661, 0.1576, 0.9599], ["N", 0.8131, 0.1574, 0.7437], ["Si", 0.3917, 0.3051, 0.549], ["N", 0.9923, 0.009, 0.6222], ["Si", 0.3631, 0.5535, 0.7917], ["O", 0.4515, 0.0592, 0.8234], ["Si", 0.93, 0.2875, 0.5958], ["Si", 0.7274, 0.602, 0.5148], ["Si", 0.7545, 0.1734, 0.8645], ["O", 0.8007, 0.7441, 0.9249], ["O", 0.0282, 0.6264, 0.821], ["O", 0.6878, 0.8695, 0.5195], ["N", 0.0659, 0.1525, 0.4904], ["Si", 0.4732, 0.2169, 0.7123], ["O", 0.215, 0.6066, 0.5632], ["O", 0.6115, 0.4974, 0.5124], ["N", 0.8531, 0.1592, 0.8999], ["O", 0.1584, 0.883, 0.6738], ["O", 0.0218, 0.5049, 0.4999], ["O", 0.1913, 0.3137, 0.9589], ["O", 0.4082, 0.1976, 0.5799], ["O", 0.6207, 0.8775, 0.9477], ["O", 0.085, 0.5598, 0.7492], ["O", 0.5915, 0.2322, 0.6264], ["O", 0.7747, 0.3749, 0.7389], ["Si", 0.7994, 0.7254, 0.7709], ["Si", 0.9231, 0.4257, 0.5144], ["Si", 0.9, 0.9246, 0.6505], ["O", 0.366, 0.4231, 0.8074], ["Si", 0.7124, 0.1505, 0.5116], ["O", 0.8095, 0.8665, 0.9887], ["O", 0.4057, 0.4094, 0.5803], ["Si", 0.9864, 0.7576, 0.8253], ["O", 0.7082, 0.0671, 0.6767], ["Si", 0.4369, 0.6008, 0.8662], ["Si", 0.3765, 0.3663, 0.852], ["N", 0.7289, 0.1857, 0.9741], ["O", 0.6664, 0.6514, 0.4731], ["O", 0.4226, 0.8775, 0.9846], ["O", 0.2439, 0.9976, 0.7905], ["O", 0.8395, 0.6947, 0.5098], ["O", 0.0839, 0.1902, 0.8904], ["N", 0.5516, 0.3203, 0.7185], ["Si", 0.7236, 0.7946, 0.9601], ["Si", 0.7307, 0.1089, 0.7816], ["O", 0.6533, 0.5036, 0.8447], ["O", 0.8103, 0.4945, 0.5239], ["O", 0.2112, 0.0636, 0.6089], ["O", 0.8487, 0.1326, 0.5119], ["O", 0.7782, 0.894, 0.6316], ["O", 0.4672, 0.267, 0.848], ["Si", 0.2912, 0.8867, 0.6747], ["Si", 0.6115, 0.5919, 0.665], ["Si", 0.6478, 0.4144, 0.7267], ["Si", 0.2885, 0.1388, 0.689], ["Si", 0.1891, 0.3903, 0.9177], ["Si", 0.0161, 0.8896, 0.5929], ["O", 0.9452, 0.5867, 0.934], ["O", 0.6726, 0.6663, 0.5541], ["N", 0.977, 0.8083, 0.6342], ["O", 0.6992, 0.6676, 0.7983], ["O", 0.5209, 0.089, 0.7094], ["Si", 0.842, 0.2234, 0.9474], ["O", 0.2495, 0.5027, 0.9341], ["Si", 0.3257, 0.0182, 0.8294], ["O", 0.501, 0.3131, 0.5205], ["Si", 0.5382, 0.1567, 0.8339], ["Si", 0.6152, 0.5677, 0.8043], ["O", 0.4207, 0.6286, 0.5756]]}, "structure_after_r2scan": {"lattice_angstrom": [[12.012, 0.0, 0.0], [0.0, 12.012, 0.0], [0.0, 0.0, 33.393]], "sites_fractional": [["In", 0.0148, 0.9923, 0.4565], ["In", 0.2024, 0.2299, 0.4671], ["In", 0.0015, 0.4959, 0.4378], ["In", 0.2681, 0.826, 0.4364], ["In", 0.5056, 0.0109, 0.4457], ["In", 0.7141, 0.2309, 0.433], ["In", 0.503, 0.5428, 0.4603], ["In", 0.728, 0.8008, 0.4598], ["P", 0.137, 0.366, 0.4068], ["As", 0.359, 0.1425, 0.4114], ["P", 0.1115, 0.8956, 0.3959], ["As", 0.3684, 0.6405, 0.4079], ["P", 0.6056, 0.393, 0.4061], ["As", 0.8793, 0.1178, 0.4043], ["P", 0.6221, 0.8797, 0.401], ["As", 0.8644, 0.6397, 0.4083], ["In", 0.0045, 0.2484, 0.3608], ["In", 0.2546, 0.0152, 0.3586], ["In", 0.9986, 0.7434, 0.3592], ["In", 0.25, 0.5018, 0.3615], ["In", 0.4966, 0.253, 0.3618], ["In", 0.7494, 0.0016, 0.3587], ["In", 0.5047, 0.7468, 0.3594], ["In", 0.7471, 0.5035, 0.3617], ["P", 0.125, 0.125, 0.3147], ["As", 0.375, 0.375, 0.3147], ["P", 0.125, 0.625, 0.3147], ["As", 0.375, 0.875, 0.3147], ["P", 0.625, 0.125, 0.3147], ["As", 0.875, 0.375, 0.3147], ["P", 0.625, 0.625, 0.3147], ["As", 0.875, 0.875, 0.3147], ["In", 0.004, 0.0, 0.2698], ["In", 0.246, 0.25, 0.2698], ["In", 0.004, 0.5, 0.2698], ["In", 0.246, 0.75, 0.2698], ["In", 0.504, 0.0, 0.2698], ["In", 0.746, 0.25, 0.2698], ["In", 0.504, 0.5, 0.2698], ["In", 0.746, 0.75, 0.2698], ["P", 0.125, 0.375, 0.2248], ["As", 0.375, 0.125, 0.2248], ["P", 0.125, 0.875, 0.2248], ["As", 0.375, 0.625, 0.2248], ["P", 0.625, 0.375, 0.2248], ["As", 0.875, 0.125, 0.2248], ["P", 0.625, 0.875, 0.2248], ["As", 0.875, 0.625, 0.2248], ["In", 0.004, 0.25, 0.1799], ["In", 0.246, 0.0, 0.1799], ["In", 0.004, 0.75, 0.1799], ["In", 0.246, 0.5, 0.1799], ["In", 0.504, 0.25, 0.1799], ["In", 0.746, 0.0, 0.1799], ["In", 0.504, 0.75, 0.1799], ["In", 0.746, 0.5, 0.1799], ["P", 0.125, 0.125, 0.1349], ["As", 0.375, 0.375, 0.1349], ["P", 0.125, 0.625, 0.1349], ["As", 0.375, 0.875, 0.1349], ["P", 0.625, 0.125, 0.1349], ["As", 0.875, 0.375, 0.1349], ["P", 0.625, 0.625, 0.1349], ["As", 0.875, 0.875, 0.1349], ["In", 0.0094, 0.9965, 0.0931], ["In", 0.2524, 0.2438, 0.0899], ["In", 0.0023, 0.5011, 0.0885], ["In", 0.2516, 0.7365, 0.0901], ["In", 0.4954, 0.0096, 0.0915], ["In", 0.7482, 0.2514, 0.0884], ["In", 0.5089, 0.4927, 0.0879], ["In", 0.7493, 0.746, 0.09], ["P", 0.1349, 0.3729, 0.0444], ["As", 0.3793, 0.1281, 0.0387], ["P", 0.1237, 0.8631, 0.0499], ["As", 0.37, 0.6016, 0.0389], ["P", 0.6188, 0.3636, 0.0389], ["As", 0.8984, 0.1339, 0.0502], ["P", 0.6311, 0.8923, 0.0525], ["As", 0.862, 0.6094, 0.0397], ["In", 0.0503, 0.2319, 0.9964], ["In", 0.2697, 0.9613, 0.0058], ["In", 0.9693, 0.7746, 0.007], ["In", 0.2724, 0.436, 0.9892], ["In", 0.5435, 0.1994, 0.9861], ["In", 0.7593, 0.0211, 0.0069], ["In", 0.5113, 0.7515, 0.0172], ["In", 0.7108, 0.5012, 0.9878], ["Si", 0.6776, 0.2171, 0.5895], ["O", 0.698, 0.9691, 0.7547], ["O", 0.6549, 0.1241, 0.5542], ["O", 0.9187, 0.8472, 0.5552], ["N", 0.6365, 0.4385, 0.9226], ["N", 0.3689, 0.9244, 0.5604], ["O", 0.9516, 0.7318, 0.8726], ["O", 0.2887, 0.5097, 0.6284], ["Si", 0.7052, 0.4124, 0.8768], ["Si", 0.9728, 0.0924, 0.9101], ["Si", 0.4061, 0.5022, 0.6043], ["N", 0.8683, 0.7757, 0.7957], ["O", 0.4192, 0.889, 0.9063], ["O", 0.9487, 0.5146, 0.6807], ["N", 0.5769, 0.8516, 0.6766], ["O", 0.4906, 0.0588, 0.9526], ["O", 0.0293, 0.1976, 0.6074], ["O", 0.0142, 0.9644, 0.9034], ["O", 0.2266, 0.5715, 0.8068], ["O", 0.8523, 0.6036, 0.743], ["O", 0.935, 0.2821, 0.7773], ["N", 0.4242, 0.4485, 0.8822], ["Si", 0.9689, 0.5893, 0.7205], ["Si", 0.0746, 0.2563, 0.6961], ["O", 0.1536, 0.8954, 0.4891], ["O", 0.8727, 0.9434, 0.6957], ["O", 0.783, 0.0954, 0.8226], ["O", 0.0452, 0.7205, 0.5137], ["O", 0.3586, 0.582, 0.7454], ["O", 0.6994, 0.2762, 0.5001], ["O", 0.4779, 0.7791, 0.7497], ["Si", 0.3885, 0.8485, 0.5162], ["O", 0.066, 0.5009, 0.6107], ["O", 0.7026, 0.283, 0.8635], ["O", 0.2749, 0.2748, 0.521], ["Si", 0.3594, 0.7185, 0.7394], ["O", 0.125, 0.2767, 0.7402], ["O", 0.4429, 0.349, 0.9588], ["O", 0.3046, 0.9865, 0.6895], ["Si", 0.9192, 0.7756, 0.5134], ["Si", 0.4613, 0.1497, 0.6191], ["O", 0.3244, 0.8646, 0.626], ["Si", 0.5676, 0.9944, 0.6739], ["O", 0.484, 0.7573, 0.5241], ["O", 0.8997, 0.8618, 0.4761], ["Si", 0.9225, 0.7012, 0.9178], ["N", 0.0117, 0.7746, 0.9473], ["Si", 0.4576, 0.9029, 0.6008], ["O", 0.1518, 0.9645, 0.9621], ["Si", 0.6061, 0.7713, 0.5459], ["Si", 0.9204, 0.4396, 0.9149], ["Si", 0.3217, 0.8137, 0.887], ["Si", 0.0681, 0.2876, 0.7842], ["N", 0.46, 0.5877, 0.8164], ["O", 0.8046, 0.1982, 0.6033], ["Si", 0.8569, 0.2581, 0.7383], ["O", 0.6752, 0.665, 0.6419], ["Si", 0.0985, 0.5312, 0.7951], ["Si", 0.9437, 0.2097, 0.5028], ["N", 0.3857, 0.9061, 0.4721], ["N", 0.3048, 0.8563, 0.8397], ["O", 0.0964, 0.4017, 0.807], ["O", 0.2571, 0.7659, 0.7653], ["O", 0.9399, 0.2467, 0.6994], ["N", 0.2388, 0.3055, 0.8735], ["O", 0.9061, 0.3722, 0.6233], ["Si", 0.1461, 0.8039, 0.5231], ["O", 0.253, 0.0809, 0.8591], ["Si", 0.4868, 0.9282, 0.9464], ["N", 0.1377, 0.1396, 0.6743], ["O", 0.3312, 0.7574, 0.6937], ["O", 0.0874, 0.8046, 0.8153], ["O", 0.0248, 0.7042, 0.7043], ["Si", 0.2471, 0.9292, 0.588], ["O", 0.5111, 0.5127, 0.6333], ["O", 0.043, 0.3964, 0.9036], ["O", 0.0977, 0.3612, 0.6673], ["O", 0.5363, 0.6428, 0.6981], ["O", 0.3731, 0.6806, 0.8884], ["Si", 0.0798, 0.0887, 0.6285], ["O", 0.6633, 0.473, 0.6869], ["N", 0.9385, 0.3002, 0.5447], ["Si", 0.579, 0.7608, 0.7173], ["O", 0.3806, 0.1818, 0.6588], ["O", 0.5967, 0.149, 0.7913], ["O", 0.7043, 0.7568, 0.7334], ["O", 0.6079, 0.0981, 0.8673], ["O", 0.1212, 0.1929, 0.8123], ["Si", 0.2082, 0.8408, 0.8015], ["N", 0.1367, 0.8553, 0.5715], ["Si", 0.3188, 0.6113, 0.537], ["Si", 0.0692, 0.748, 0.6621], ["N", 0.5677, 0.8182, 0.5939], ["Si", 0.771, 0.0169, 0.7155], ["Si", 0.1802, 0.5681, 0.6089], ["O", 0.647, 0.6778, 0.9809], ["O", 0.3287, 0.1784, 0.7265], ["O", 0.6569, 0.3411, 0.5712], ["O", 0.8347, 0.4486, 0.8776], ["Si", 0.1682, 0.1855, 0.8577], ["Si", 0.6521, 0.7973, 0.6356], ["O", 0.2024, 0.8168, 0.9087], ["Si", 0.0955, 0.8805, 0.9304], ["N", 0.4951, 0.0139, 0.6286], ["O", 0.1586, 0.6761, 0.6368], ["O", 0.3566, 0.5464, 0.4987], ["O", 0.2784, 0.7475, 0.5214], ["Si", 0.5024, 0.4104, 0.9229], ["O", 0.9043, 0.3205, 0.4738], ["N", 0.6463, 0.0888, 0.4672], ["Si", 0.6129, 0.3536, 0.5255], ["O", 0.5895, 0.4633, 0.764], ["Si", 0.0024, 0.438, 0.6466], ["O", 0.8586, 0.3476, 0.946], ["N", 0.9535, 0.141, 0.958], ["N", 0.798, 0.1331, 0.7426], ["Si", 0.3833, 0.2853, 0.5475], ["N", 0.9788, 0.9877, 0.6212], ["Si", 0.347, 0.5297, 0.79], ["O", 0.4337, 0.0388, 0.8199], ["Si", 0.9191, 0.2671, 0.5935], ["Si", 0.7175, 0.5864, 0.5128], ["Si", 0.736, 0.1501, 0.8642], ["O", 0.7887, 0.7296, 0.9241], ["O", 0.0117, 0.6024, 0.8195], ["O", 0.6743, 0.8544, 0.5177], ["N", 0.0582, 0.1426, 0.4866], ["Si", 0.4585, 0.1944, 0.7101], ["O", 0.2023, 0.5898, 0.5613], ["O", 0.6023, 0.4807, 0.5109], ["N", 0.8356, 0.1365, 0.8992], ["O", 0.1437, 0.8596, 0.6721], ["O", 0.0141, 0.4907, 0.4993], ["O", 0.1785, 0.2901, 0.9556], ["O", 0.3986, 0.1766, 0.578], ["O", 0.6107, 0.8667, 0.9455], ["O", 0.068, 0.5354, 0.7477], ["O", 0.5816, 0.209, 0.6238], ["O", 0.7607, 0.3499, 0.7366], ["Si", 0.7837, 0.7006, 0.7691], ["Si", 0.9146, 0.4117, 0.5132], ["Si", 0.8861, 0.9025, 0.6494], ["O", 0.3505, 0.3991, 0.805], ["Si", 0.7054, 0.1353, 0.5087], ["O", 0.8006, 0.8555, 0.9866], ["O", 0.3974, 0.3892, 0.5787], ["Si", 0.9704, 0.7339, 0.8239], ["O", 0.694, 0.0425, 0.6762], ["Si", 0.4222, 0.5798, 0.8642], ["Si", 0.3607, 0.3439, 0.8502], ["N", 0.7143, 0.1691, 0.9735], ["O", 0.657, 0.6353, 0.4709], ["O", 0.4139, 0.8679, 0.983], ["O", 0.2267, 0.9736, 0.7888], ["O", 0.829, 0.6802, 0.5074], ["O", 0.065, 0.1683, 0.8871], ["N", 0.538, 0.2978, 0.7145], ["Si", 0.713, 0.7839, 0.9589], ["Si", 0.715, 0.0863, 0.7807], ["O", 0.6376, 0.4798, 0.843], ["O", 0.8011, 0.4798, 0.5216], ["O", 0.1979, 0.0421, 0.6076], ["O", 0.842, 0.1188, 0.5085], ["O", 0.7647, 0.8708, 0.6304], ["O", 0.4511, 0.2445, 0.8459], ["Si", 0.2761, 0.8642, 0.6739], ["Si", 0.5982, 0.5696, 0.664], ["Si", 0.6341, 0.3903, 0.7249], ["Si", 0.2738, 0.1173, 0.6877], ["Si", 0.1733, 0.3693, 0.9155], ["Si", 0.0037, 0.8683, 0.5919], ["O", 0.9264, 0.5665, 0.9323], ["O", 0.6627, 0.6502, 0.552], ["N", 0.9629, 0.7866, 0.6328], ["O", 0.6827, 0.6419, 0.7956], ["O", 0.5055, 0.0661, 0.7083], ["Si", 0.8278, 0.2045, 0.9464], ["O", 0.2356, 0.4812, 0.931], ["Si", 0.3092, 0.9957, 0.8274], ["O", 0.4928, 0.2942, 0.5189], ["Si", 0.5214, 0.1342, 0.8319], ["Si", 0.5991, 0.5421, 0.8024], ["O", 0.4084, 0.6086, 0.5737]]}, "definitions": "The barrier for holes is the channel's valence edge less the insulator's, and that for electrons is the insulator's conduction edge less the channel's. By our own rule, the glass's valence edge passes over one filled level for every 20 anions, which in oxides usually puts it 0.2 to 0.7 eV under the highest, and with nitrogen can put it further. Its conduction edge passes over up to as many empty levels that are spread over fewer than ten atoms.", "notes_on_the_results": {"why_null": "Most of this design's stacks have no gap, so charge can cross their interfaces and pin the line-up. The mean barriers are left null, as are those of each stack with no gap."}, "run_times": ["r²SCAN and HSE06 on the channel's crystal in our DFT code (8 atoms): 118 s on 16 vCPUs (AMD EPYC).", "melt, quench and vibrations of the glass with PET-MAD, 6 runs (121 atoms): 1,526 to 1,768 s each on 4 vCPUs (Intel Xeon).", "r²SCAN relaxation of the glass in our DFT code, 6 runs (121 atoms): 119 to 493 s each on 16 vCPUs (AMD EPYC, Intel Xeon).", "levels of the glass in our DFT code, once with HSE06 and twice with dielectric-dependent PBE0, 6 runs (121 atoms): 172 to 542 s each on 16 vCPUs (AMD EPYC, Intel Xeon).", "melt and quench of the insulator on the channel with PET-MAD, 10 runs (271 atoms): 599 to 2,155 s each on 16 vCPUs (AMD EPYC, Intel Xeon).", "r²SCAN relaxation of the stack in our DFT code, 10 runs (271 atoms): 300 to 560 s each on 16 vCPUs (AMD EPYC, Intel Xeon)."]}